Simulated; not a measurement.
{"formula": "BaMg5Bi4", "space_group": "P-3m1", "property": "electric field gradients and quadrupole couplings", "method": {"name": "r²SCAN+rVV10", "program": "dft", "known_error": "In our tests on 74 crystals, 83 quadrupole couplings of various elements lay typically 10% from the measured ones, and within 25% four times in five, though small ones can be far off."}, "notes": ["The gradients are for atoms at rest. Vzz is the tensor's principal value of largest size. A coupling is the size of eQVzz/h, for the isotope's tabulated quadrupole moment Q (Stone, IAEA, INDC(NDS)-0833, 2021, and for Bi arXiv:2503.19488). A site's number counts its element's sites in the structure's order. The gradients are calculated with harder PAW data than usual, which can change the gradients at elements other than Bi by about a tenth.", "Spin–orbit coupling is left out, which can move the gradients at and beside Bi. In our tests it moved some heavy elements' by next to nothing, and Bi's in Bi₂Se₃ by over half.", "The remaining notes are on the crystal's structure and ground state.", "Without spin–orbit coupling, the gap in r²SCAN+rVV10 of a compound of Pb, Bi or Po can be far wider than the real one, as it is in PbTe and Bi₂Te₃.", "With spin–orbit coupling a gap in r²SCAN+rVV10 is usually too narrow, so it needn't be nearer the real one than the gap without."], "structure": {"cell": {"a": 4.756, "c": 15.643}, "sites": [["Ba", "1a", 0, 0, 0], ["Mg", "1b", 0, 0, 0.5], ["Mg", "2d", "1/3", "2/3", 0.2048], ["Mg", "2d", "1/3", "2/3", 0.67], ["Bi", "2d", "1/3", "2/3", 0.3962], ["Bi", "2d", "1/3", "2/3", 0.8581]], "relaxed_in": "r²SCAN+rVV10", "starting_structure": "a calculated one, made by putting other elements into a structure from the Materials Project or the Crystallography Open Database and relaxing it with the learned potential PET-OMat"}, "values": {"sites": {"Ba": {"Vzz_1e21_V_per_m2": -2.86, "asymmetry": 0.0, "isotope": "137Ba", "quadrupole_coupling_size_MHz": 16.3, "highest_NQR_line_MHz": 8.16}, "Mg1": {"Vzz_1e21_V_per_m2": 0.168, "asymmetry": 0.0, "isotope": "25Mg", "quadrupole_coupling_size_MHz": 0.808, "highest_NQR_line_MHz": 0.242}, "Mg2": {"Vzz_1e21_V_per_m2": -0.08, "asymmetry": 0.0, "isotope": "25Mg", "quadrupole_coupling_size_MHz": 0.385, "highest_NQR_line_MHz": 0.115}, "Mg3": {"Vzz_1e21_V_per_m2": -0.028, "asymmetry": 0.0, "isotope": "25Mg", "quadrupole_coupling_size_MHz": 0.135, "highest_NQR_line_MHz": 0.041}, "Bi1": {"Vzz_1e21_V_per_m2": 2.94, "asymmetry": 0.0, "Vzz_axis": "along c (towards a neighbouring Mg)", "isotope": "209Bi", "quadrupole_coupling_size_MHz": 30.0, "highest_NQR_line_MHz": 5.0}, "Bi2": {"Vzz_1e21_V_per_m2": 5.11, "asymmetry": 0.0, "Vzz_axis": "along c (towards a neighbouring Mg)", "isotope": "209Bi", "quadrupole_coupling_size_MHz": 52.1, "highest_NQR_line_MHz": 8.69}}}, "ground_state": {"method": "r²SCAN+rVV10", "program": "dft", "energy_above_hull_meV_per_atom": 7, "magnetic_order": "none"}, "notes_on_the_results": {"notes": ["By Löwdin's projections, Bi1's p orbital along the axis of Vzz holds 1.60 electrons, and the two across it 1.64 each on average; Bi2's p orbital along the axis of Vzz holds 1.51 electrons, and the two across it 1.54 each on average. These counts move charge from anions to cations, so they compare only between sites with like neighbours, and to about 0.03 electron. In our tests an imbalance of under 0.2 electron followed the gradient poorly."]}, "run_times": {"this_property": ["r²SCAN+rVV10 single point with electric field gradients (10 atoms, 144 k-points, 800 eV cutoff): 79 s on 4 vCPUs (AMD EPYC).", "r²SCAN+rVV10 single point (10 atoms, 144 k-points): 24 s on 4 vCPUs (AMD EPYC).", "Together these used 6.9 vCPU-minutes."]}}